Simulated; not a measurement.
{"formula": "MgTlSb", "space_group": "Pnma", "property": "spin–orbit splittings at the band edges", "method": {"name": "r²SCAN with spin–orbit coupling", "program": "dft", "known_error": "In our tests on 11 semiconductors with no atom heavier than tellurium, r²SCAN's split-off energies were typically 5% under the measured ones (in Carrier and Wei, arXiv:cond-mat/0403409), while its gaps are usually too narrow, and its spin splittings have had only one test against measurement (Sakano et al., arXiv:1205.3005)."}, "notes": ["The bands, and so the gap, were made self-consistent with spin–orbit coupling, with no atom moved.", "The crystal has an inversion, which with time reversal keeps every level twofold, so no band's spins are split.", "Coordinates of k are in the reciprocal axes of the conventional cell.", "The remaining notes are on the crystal's structure and ground state.", "Without spin–orbit coupling, a narrow gap in r²SCAN+rVV10 of a compound of Sb, Te, Hg or Tl can be too wide as well as too narrow.", "With spin–orbit coupling a gap in r²SCAN+rVV10 is usually too narrow, so it needn't be nearer the real one than the gap without."], "caution": "Some of these results are doubtful; see the notes after them.", "structure": {"cell": {"a": 8.918, "b": 4.811, "c": 7.897}, "sites": [["Mg", "4c", 0.1373, 0.25, 0.0731], ["Tl", "4c", 0.0239, 0.25, 0.6477], ["Sb", "4c", 0.313, 0.25, 0.3763]], "relaxed_in": "r²SCAN+rVV10", "starting_structure": "a calculated one from the Open Quantum Materials Database"}, "values": {"r²SCAN_gap_without_the_coupling_eV": 0.61, "r²SCAN_gap_with_the_coupling_eV": 0.38, "valence_top_at": "near k = (0.17, 0, 0)", "conduction_bottom_at": "near k = (0, 0.5, 0.36)", "valence_spin_splitting_meV": 0, "valence_spin_splitting_coefficient_α_eV_Å": 0, "conduction_spin_splitting_meV": 0, "conduction_spin_splitting_coefficient_α_eV_Å": 0}, "ground_state": {"method": "r²SCAN+rVV10", "program": "dft", "energy_above_hull_meV_per_atom": 0, "magnetic_order": "none"}, "notes_on_the_results": {"notes": ["In so narrow a gap the coupling may have inverted the bands, which this calculation doesn't check.", "Without the coupling, neither edge is a threefold level that lies clear of the other bands, so no split-off energy is given."]}, "run_times": {"this_property": ["r²SCAN single point, 2 runs (12 atoms): 8 s (45 k-points) and 18 s (128 k-points) on 4 vCPUs (Intel Xeon).", "r²SCAN single point with band energies, 3 runs (12 atoms, 72 k-points): from 8 s (bands at 44 k-points) to 11 s (bands at 87 k-points) on 16 vCPUs, summing to 27 s.", "r²SCAN single point with band energies, 2 runs (12 atoms, 72 k-points): 15 s (bands at 20 k-points) and 22 s (bands at 27 k-points) on 4 vCPUs (Intel Xeon).", "r²SCAN+SOC single point with band energies (12 atoms, 54 k-points, with a search for the band edges over many further k-points): 17 s on 16 vCPUs (Intel Xeon).", "Together these used 16 vCPU-minutes."]}}